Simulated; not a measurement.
{"formula": "PtOF2", "space_group": "Pca2_1", "property": "point defect", "of": {"defect": "Cl on F's site", "site": ["F", "4a", 0.1644, 0.7339, 0.1675]}, "method": {"name": "DD-RSH-CAM supercell at one k-point, with the atoms held where r²SCAN+rVV10 left them after a search in PBEsol, and corrected for its size", "program": "VASP 6.6.1, with our DFT code for the band gap and the permittivities, and pydefect 0.10.1 for the correction"}, "notes": ["Charges from +2 to −2 were calculated, in a supercell of 64 atoms whose images lie 9.8 Å apart. There, at one mean-value k-point, away from Γ, VASP relaxed 16 defect structures with PBEsol, and then, with r²SCAN+rVV10, the best at each charge that the defect held. A relaxation stops, often at its first step in the second functional, once it is predicted to gain under 4 meV more in the first or 8 meV in the second, and that gain is counted. One that runs out of steps may have up to 50 meV left. The size correction (after Kumagai and Oba) uses a static permittivity of 4.4 to 8.6 by axis. Of two sites it is on the one that is lowest at a charge of 0, by 0.32 eV in PBEsol. Its other charges were started only there, and on another site its levels may differ.", "An electron that might trap itself beside it wasn't sought. Only the nearest neighbours are listed, so longer bonds may be left out.", "The remaining notes are on the crystal's structure and ground state.", "With spin–orbit coupling a gap in r²SCAN+rVV10 is usually too narrow, so it needn't be nearer the real one than the gap without."], "caution": "The crystal's structure or ground state is in some doubt; see the notes after the results.", "structure": {"cell": {"a": 4.895, "b": 7.478, "c": 4.938}, "sites": [["Pt", "4a", 0.007, 0.1625, 0], ["O", "4a", 0.1461, 0.0721, 0.3508], ["F", "4a", 0.1541, 0.3816, 0.1218], ["F", "4a", 0.1644, 0.7339, 0.1675]], "relaxed_in": "r²SCAN+rVV10", "starting_structure": "a calculated one from the Open Quantum Materials Database"}, "values": {"host_band_gap_eV": 3.61, "stable_charges": [0], "transition_levels": []}, "ground_state": {"method": "r²SCAN+rVV10", "program": "our DFT code", "energy_above_hull_meV_per_atom": 40, "magnetic_order": "none"}, "notes_on_the_results": {"notes": ["VASP then ran DD-RSH-CAM on one of the defect's structures and on the perfect cell, with the atoms held. Those are the states that were stable in r²SCAN or might become so, and the hybrid hasn't tested any other charge. The valence-band top is the perfect cell's highest level, moved by r²SCAN's step from its k-point to the true top, and the gap of 3.6 eV is DD-RSH-CAM's by our DFT code. These values leave out spin–orbit coupling, which narrows the ground state's gap by 0.18 eV. DD-RSH-CAM's share of exact exchange falls from 100% at short range to 18% at long range, which is the inverse of the crystal's electronic permittivity, and is half way between at 0.3 Å. Where a band edge is made of d levels whose shell isn't full, DD-RSH-CAM's gap can be far too wide: by 1 to 3 eV in the monoxides from MnO to NiO (Liu et al., 2020, J. Phys.: Condens. Matter 32, 015502). In our tests it is 0.7 eV too wide in TiO₂, whose shell is empty, and in LiCoO₂, whose cobalt has no moment, it is 6.5 eV where HSE06 gives 4.2.", "The defect is neutral at every Fermi level, with no level found in the gap. No positive state was found to be stable in the gap. No negative state was found to be stable in the gap.", "Counting from the valence-band top, the study from r²SCAN+rVV10's energies, in HSE06's gap of 2.4 eV, has no level in the gap.", "At a charge of 0, it has 2 Pt at 2.22 to 2.25 Å and 4 F at 2.38 to 2.70 Å, where F had 2 Pt at 2.01 Å and 3 F at 2.56 to 2.65 Å, and lies 0.3 Å off the site.", "The remaining notes are on the crystal's structure and ground state.", "In our tests on compounds of Rh, Ir, Pd, Pt or Au with oxygen or a halogen, so narrow a gap in r²SCAN+rVV10 was typically 45 to 65% narrower than HSE06's, which may itself be too wide."], "on_the_method": {"known_error": "This sort of defect wasn't checked systematically, but donors' levels deeper than 0.1 eV were 0.4 eV from measured ones on average, and anion vacancies' 0.2 eV."}}, "run_times": {"this_property": ["Our DFT code, r²SCAN DFPT permittivity and Born charges with their ground state (16 atoms, 150 k-points, further k-points of its own for the field's response): 37 s on 16 vCPUs (Intel Xeon).", "Our DFT code, RPA@r²SCAN dielectric matrix at one q-point with its ground state (16 atoms, 4 k-points, 754 empty bands, 150 eV screening cutoff): 31 s on 16 vCPUs (Intel Xeon).", "Our DFT code, DD-RSH-CAM single point (16 atoms, 96 k-points): 3.7 min on 16 vCPUs (Intel Xeon).", "Our DFT code, r²SCAN single point, 2 runs (16 atoms): 10 s (75 k-points) and 19 s (216 k-points) on 4 vCPUs (AMD EPYC).", "Our DFT code, r²SCAN single point with band energies (16 atoms, 75 k-points, bands at 95 k-points): 14 s on 16 vCPUs (AMD EPYC).", "Our DFT code, r²SCAN single point with band energies (16 atoms, 75 k-points, bands at 28 k-points): 15 s on 4 vCPUs (AMD EPYC).", "Our DFT code, HSE06 single point with band energies (16 atoms, 96 k-points, bands at 1 k-point): 93 s on 16 vCPUs (AMD EPYC).", "Our DFT code, r²SCAN single point with band energies (16 atoms, 96 k-points, bands at 4 k-points): 16 s on 4 vCPUs (AMD EPYC).", "Our DFT code, r²SCAN DFPT Γ-point phonons, permittivity and Born charges with their ground state (16 atoms, 150 k-points, further k-points of its own for the field's response): 90 s on 16 vCPUs (AMD EPYC).", "pydefect, finite-size charge corrections, 14 runs: 2 s each on 4 vCPUs, summing to 28 s.", "Its runs, timed or not, include those on the perfect crystal, and the semilocal search for the defect's structures."]}}